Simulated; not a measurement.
{"formula": "TaNbO5", "space_group": "Cc", "property": "phonon spectrum", "method": {"name": "harmonic phonons by finite displacements in r²SCAN", "program": "The DFT code for the forces and phonopy 4.13 for the interpolation, with our own scripts for the force constants and sums", "known_error": "In our tests of r²SCAN on insulators without moments, the highest optical frequency at Γ, without any longitudinal shift, was typically 1.3% from the measured one (91 crystals) and the entropy at 298 K 1.2% (62), with nine in ten within about 6 and 4%, but one soft polar mode was 30% too low."}, "notes": ["The force constants are from frozen waves at 6 distinct wavevectors, on a superlattice that is at least 10 Å across.", "The LO–TO splitting is from Born charges and ε∞ found by perturbation theory with r²SCAN.", "The optical frequencies at Γ are without the shift of the longitudinal modes.", "The sums over the modes are given whether or not the crystal survives to each temperature, and leave out anharmonicity and thermal expansion.", "An instability between the calculated wavevectors could be missed, as could a weak one to a uniform strain.", "The Debye temperature is that of a Debye spectrum with the same mean frequency, and can lie far from the usual one, which rests on the sound waves.", "Wavevectors q are in the reciprocal axes of the conventional cell.", "The values leave out spin–orbit coupling.", "The remaining notes are on the crystal's structure and ground state.", "Another structure of this formula, one from our own calculations in space group P-1, lies 47 meV per atom below the crystal.", "In a wide-gap oxide of Ti, V, Nb, Ta, Mo or W, the gap in r²SCAN is typically 0 to 15% below the measured edge of absorption, by our tests."], "caution": "Some of these results are doubtful; see the notes after them.", "structure": {"cell": {"a": 8.301, "b": 6.425, "c": 7.726, "beta": 117.77}, "sites": [["Ta", "4a", 0, 0.0145, 0], ["Nb", "4a", 0.0032, 0.4426, 0.3179], ["O", "4a", 0.0026, 0.0965, 0.2367], ["O", "4a", 0.0305, 0.2961, 0.9322], ["O", "4a", 0.2405, 0.4505, 0.3386], ["O", "4a", 0.2679, 0.0347, 0.6163], ["O", "4a", 0.4852, 0.2049, 0.0181]], "relaxed_in": "r²SCAN", "starting_structure": "a calculated one from the Alexandria database"}, "values": {"has_imaginary_modes": false, "highest_frequency_cm-1": 1001, "optical_frequencies_at_gamma_cm-1": [70, 96, 115, 121, 140, 151, 156, 190, 191, 199, 211, 231, 236, 253, 263, 284, 284, 312, 313, 318, 346, 351, 369, 396, 404, 409, 424, 478, 515, 583, 599, 610, 613, 622, 680, 692, 886, 949, 959], "highest_longitudinal_frequency_at_gamma_cm-1": 1001, "frequencies_at_zone_boundary_cm-1": {"q = (0, 0, 1/2)": [46, 46, 84, 84, 113, 113, 127, 127, 148, 148, 186, 186, 206, 206, 223, 223, 259, 259, 277, 277, 330, 330, 347, 347, 373, 373, 403, 403, 419, 419, 502, 502, 602, 602, 619, 619, 679, 679, 879, 879, 956, 956], "q = (1, 0, 1/2)": [57, 57, 98, 98, 121, 121, 152, 152, 167, 167, 197, 197, 220, 220, 253, 253, 272, 272, 296, 296, 311, 311, 342, 342, 351, 351, 384, 384, 420, 420, 489, 489, 616, 616, 629, 629, 661, 661, 882, 882, 953, 953], "q = (1/2, 1/2, 0)": [61, 65, 70, 83, 93, 125, 135, 149, 159, 172, 175, 189, 220, 226, 240, 252, 257, 273, 283, 300, 305, 317, 340, 355, 360, 379, 391, 405, 415, 427, 515, 530, 589, 594, 616, 651, 663, 685, 828, 892, 966, 988], "q = (1, 0, 0)": [61, 64, 68, 74, 122, 132, 135, 157, 175, 182, 187, 206, 221, 239, 248, 249, 267, 282, 293, 309, 312, 320, 327, 332, 361, 363, 363, 382, 406, 421, 457, 503, 592, 612, 626, 631, 646, 680, 873, 898, 945, 952], "q = (1/2, 1/2, 1/2)": [65, 77, 93, 104, 108, 120, 132, 150, 156, 166, 177, 204, 214, 234, 241, 244, 264, 272, 283, 295, 306, 323, 342, 354, 365, 370, 378, 398, 413, 425, 515, 528, 599, 609, 623, 661, 668, 673, 815, 902, 954, 983]}, "dispersion_cm-1": {"(ζ, 0, 0)": {"ζ = 0": [0, 0, 0, 72, 96, 115, 121, 143, 151, 164, 190, 191, 199, 219, 236, 249, 263, 264, 284, 312, 312, 317, 345, 351, 369, 374, 399, 409, 409, 424, 478, 515, 587, 609, 610, 622, 672, 692, 886, 949, 950, 962], "ζ = 1/2*": [41, 44, 67, 94, 114, 123, 135, 147, 158, 163, 183, 194, 202, 225, 243, 251, 260, 264, 281, 293, 315, 323, 342, 353, 363, 372, 394, 398, 408, 426, 469, 509, 588, 610, 611, 632, 646, 692, 857, 929, 954, 965], "ζ = 1": [61, 64, 68, 74, 122, 132, 135, 157, 175, 182, 187, 206, 221, 239, 248, 249, 267, 282, 293, 309, 312, 320, 327, 332, 361, 363, 363, 382, 406, 421, 457, 503, 592, 612, 626, 631, 646, 680, 873, 898, 945, 952]}, "(0, ζ, 0)": {"ζ = 0": [0, 0, 0, 70, 96, 120, 124, 140, 151, 156, 191, 199, 211, 231, 234, 253, 260, 282, 283, 298, 313, 318, 336, 346, 356, 396, 402, 404, 411, 426, 478, 556, 583, 599, 613, 616, 680, 690, 815, 897, 959, 1001], "ζ = 1/2*": [58, 72, 84, 93, 122, 126, 137, 143, 156, 166, 175, 202, 224, 232, 244, 251, 274, 278, 282, 287, 299, 313, 337, 349, 367, 378, 383, 392, 420, 422, 516, 526, 592, 602, 620, 654, 663, 683, 817, 895, 972, 977], "ζ = 1": [61, 64, 68, 74, 122, 132, 135, 157, 175, 182, 187, 206, 221, 239, 248, 249, 267, 282, 293, 309, 312, 320, 327, 332, 361, 363, 363, 382, 406, 421, 457, 503, 592, 612, 626, 631, 646, 680, 873, 898, 945, 952]}, "(0, 0, ζ)": {"ζ = 0": [0, 0, 0, 77, 96, 115, 121, 149, 151, 158, 190, 192, 199, 218, 236, 243, 254, 263, 284, 291, 312, 317, 345, 351, 365, 369, 397, 409, 413, 424, 492, 515, 598, 604, 610, 622, 665, 692, 874, 886, 949, 960], "ζ = 1/4*": [27, 39, 61, 77, 98, 108, 128, 142, 146, 164, 183, 190, 199, 210, 228, 238, 259, 262, 278, 282, 320, 324, 350, 351, 368, 368, 398, 409, 415, 422, 495, 511, 599, 607, 610, 622, 669, 689, 876, 884, 952, 959], "ζ = 1/2": [46, 46, 84, 84, 113, 113, 127, 127, 148, 148, 186, 186, 206, 206, 223, 223, 259, 259, 277, 277, 330, 330, 347, 347, 373, 373, 403, 403, 419, 419, 502, 502, 602, 602, 619, 619, 679, 679, 879, 879, 956, 956]}}, "density_of_states": {"bin_width_cm-1": 50, "percent_of_modes": [1, 8, 10, 9, 9, 11, 8, 10, 5, 1, 4, 2, 8, 5, 0, 0, 2, 2, 1, 4]}, "mean_frequency_cm-1": 374, "mean_frequency_by_element_cm-1": {"Ta": 172, "Nb": 264, "O": 437}, "debye_temperature_of_the_mean_frequency_K": 718, "widest_gap_cm-1": 119, "branch_groups": [{"branches": 30, "range_cm-1": [0, 429], "kinetic_energy_percent": {"O": 63, "Ta": 19, "Nb": 17}}, {"branches": 2, "range_cm-1": [457, 556], "kinetic_energy_percent": {"O": 94}}, {"branches": 6, "range_cm-1": [583, 694], "kinetic_energy_percent": {"O": 89}}, {"branches": 4, "range_cm-1": [813, 1001], "kinetic_energy_percent": {"O": 96}}], "zero_point_energy_meV_per_atom": 69.6, "vibrational_free_energy_meV_per_atom": {"50 K": 69, "100 K": 68, "200 K": 58, "298 K": 41, "600 K": -47, "1000 K": -218}, "vibrational_entropy_J_per_K_mol_atoms": {"50 K": 1.6, "100 K": 5.3, "200 K": 13.3, "298 K": 20.1, "600 K": 34.8, "1000 K": 46.8}, "isochoric_heat_capacity_J_per_K_mol_atoms": {"50 K": 3.2, "100 K": 8.1, "200 K": 15.0, "298 K": 18.7, "600 K": 22.8, "1000 K": 24.1}, "isochoric_specific_heat_at_298_K_J_per_g_K": 0.37, "mean_on_site_force_constant_N_per_m": {"Ta": 484, "Nb": 581, "O": 236}, "rms_displacement_along_one_axis_at_298_K_Å": null, "rms_displacement_along_one_axis_at_0_K_Å": null, "rms_displacement_by_axis_at_298_K_Å": null}, "ground_state": {"method": "r²SCAN", "program": "dft", "energy_above_hull_meV_per_atom": 50, "magnetic_order": "none"}, "notes_on_the_results": {"notes": ["No mode is imaginary at the wavevectors that were calculated. Between them the interpolation dips to 21i cm⁻¹ in a few modes, which is probably its own error. Calculated directly at q = (1/8, 1/8, 0), where it gave 20i, the lowest mode is 22 cm⁻¹.", "The zone's boundary is listed only where a wave doubles the cell. The softest mode there has 52% of its kinetic energy on Ta, 31% on Nb and 17% on O, and moves the atoms mostly along b.", "The displacements are unsettled and may be far off, and the sums at 50 to 200 K are less sure than the rest, since they rest on the longest waves, which the interpolation makes too soft.", "The dispersion's lines are in the reciprocal axes of the conventional cell, and run from Γ up to the wave that doubles the primitive cell. A point with * is interpolated, which is least sure for the lowest branches, and can make a real mode imaginary. At ζ = 0 the longitudinal modes have their shift for that direction. Here the interpolation may well make the lowest modes too soft."]}, "run_times": {"this_property": ["r²SCAN single point, 44 runs (14 atoms): from 21 s (96 k-points) to 42 s (160 k-points) on 4 vCPUs (AMD EPYC), summing to 17 min.", "r²SCAN single point, 189 runs: from 8 s (28 atoms, 48 k-points) to 1.9 min (112 atoms, 20 k-points) on 16 vCPUs (AMD EPYC), summing to 93 min.", "r²SCAN DFPT permittivity and Born charges with their ground state (14 atoms, 60 k-points, further k-points of its own for the field's response): 17 s on 16 vCPUs (AMD EPYC).", "phonopy, phonon spectrum and thermal properties from given force constants (14 atoms): 7 s on 4 vCPUs (AMD EPYC).", "phonopy, phonon density of states from given force constants (14 atoms): 3 s on 4 vCPUs (AMD EPYC).", "phonopy, phonon dispersion from given force constants (14 atoms): 1 s on 4 vCPUs (AMD EPYC).", "Together these used 26 vCPU-hours."]}}